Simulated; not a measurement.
{"material": "amorphous Ti₀.₆Sc₀.₄O₁.₈ on InAs", "family": "amorphous insulators on silicon, germanium and other cubic channels", "design": {"channel": "InAs", "host": "Ti", "guest": "Sc", "share": 0.4, "nitrogen": 0}, "what": "one cell of amorphous Ti₀.₆Sc₀.₄O₁.₈", "formula": "Sc16Ti24O72", "method": "Quenched from the melt with the learned potential PET-MAD, which also gave the vibrations, and relaxed with its cell in r²SCAN (our DFT code). The gap with vibrations is from one snapshot, so its difference from the gap at rest is noisy. A gap is at Γ. It passes over one filled level for every 20 anions, and up to as many empty ones that are spread over fewer than ten atoms. The optical permittivity is from r²SCAN in VASP.", "check_against_measurements": {"summary": "This method failed its check, against internal photoemission from one group on 12 channels and photoemission from seven groups on silicon. Between channels, a change in the insulator's conduction edge over the channel's valence edge was 0.68 eV off (root mean square), where 0.5 was allowed and predicting no change gives 0.70. A change of insulator was 0.69 eV off for electrons, against 0.64, and 0.87 for holes, against 0.92. Without silica, both were about twice as far off as predicting no change. Against internal photoemission, the conduction edges of insulators other than silica lay 0.5 eV too low on silicon, on average, and 0.5 eV too high on germanium. Barriers for holes were 0.7 eV too high on average, and Al₂O₃'s and HfO₂'s on silicon 0.9 to 2.3 eV too high. Nine of the alloy channels weren't compared, SiGe among them. The channel's gap, which the barrier for electrons subtracts, is unchecked, as are the density, the permittivity and the bonds.", "properties": {}}, "caveats": ["By our own rule, a cell is partly crystallised if its cations' strongest Bragg peak is over half a perfect crystal's. Glassy ones have 0.15 to 0.4 of it, and some lie between.", "The hybrid's gaps of these glasses can miss those of real films by about 2 eV either way. Silica's is 9.9 eV against a measured 8.9 (Afanas'ev and Stesmans, 2000)."], "quench_ps": 14.4, "partly_crystallised": false, "density_g_cm3": 3.671, "optical_permittivity_zz": 4.644, "gap_ev": {"r2scan": 3.408, "hse06": 4.574, "dielectric_dependent_pbe0": 5.003, "dielectric_dependent_pbe0_with_vibrations": 4.679}, "cations": {"Sc": {"anions_around": 6.375, "median_bond_angstrom": 2.135}, "Ti": {"anions_around": 5.458, "median_bond_angstrom": 1.926}}, "largest_force_left_ev_angstrom": 0.051, "structure_from_learned_potential": {"lattice_angstrom": [[11.141, 0.0, 0.0], [0.0, 11.141, 0.0], [0.0, 0.0, 11.141]], "sites_fractional": [["O", 0.4344, 0.5055, 0.9914], ["O", 0.043, 0.4685, 0.4927], ["O", 0.1904, 0.1312, 0.1729], ["Ti", 0.8832, 0.6894, 0.7236], ["Sc", 0.5987, 0.1102, 0.8867], ["O", 0.5073, 0.3921, 0.1862], ["O", 0.6304, 0.1546, 0.7027], ["Ti", 0.923, 0.3973, 0.3556], ["Sc", 0.3985, 0.3179, 0.0522], ["O", 0.3209, 0.9665, 0.3223], ["Sc", 0.4938, 0.3543, 0.3668], ["O", 0.6383, 0.8347, 0.4545], ["O", 0.43, 0.1636, 0.1451], ["Sc", 0.2091, 0.3693, 0.4599], ["Sc", 0.6764, 0.3076, 0.1396], ["Sc", 0.598, 0.4576, 0.8969], ["Ti", 0.3685, 0.9067, 0.8517], ["O", 0.9543, 0.1211, 0.1693], ["Ti", 0.5062, 0.5021, 0.581], ["O", 0.7823, 0.0453, 0.4233], ["O", 0.6426, 0.5999, 0.5749], ["O", 0.3719, 0.4586, 0.4989], ["Ti", 0.4996, 0.9073, 0.4077], ["Ti", 0.3223, 0.6473, 0.325], ["O", 0.4293, 0.6625, 0.6414], ["O", 0.686, 0.4886, 0.0549], ["O", 0.8062, 0.2831, 0.0064], ["Sc", 0.2838, 0.5731, 0.6993], ["O", 0.037, 0.1807, 0.9631], ["O", 0.235, 0.6031, 0.8699], ["O", 0.206, 0.4086, 0.6621], ["O", 0.923, 0.2303, 0.3841], ["O", 0.9883, 0.8353, 0.3602], ["O", 0.6973, 0.3869, 0.7646], ["O", 0.0881, 0.0614, 0.3877], ["Ti", 0.0804, 0.576, 0.9386], ["Ti", 0.6491, 0.8922, 0.1339], ["O", 0.9952, 0.5436, 0.2786], ["O", 0.4138, 0.7644, 0.9455], ["O", 0.2139, 0.656, 0.5546], ["O", 0.5525, 0.2761, 0.9583], ["Sc", 0.0383, 0.6588, 0.4476], ["O", 0.3967, 0.6568, 0.1806], ["O", 0.6406, 0.2518, 0.3212], ["O", 0.1858, 0.7307, 0.3262], ["O", 0.4343, 0.4409, 0.7355], ["Ti", 0.3147, 0.7919, 0.5683], ["Ti", 0.3213, 0.3153, 0.7334], ["O", 0.2696, 0.2791, 0.8872], ["O", 0.3302, 0.2532, 0.3631], ["Ti", 0.6697, 0.0924, 0.3227], ["O", 0.5602, 0.9578, 0.2548], ["O", 0.2469, 0.4989, 0.313], ["O", 0.0131, 0.4586, 0.0533], ["O", 0.4492, 0.9088, 0.5777], ["Sc", 0.5942, 0.7691, 0.6299], ["Sc", 0.8335, 0.8697, 0.4831], ["O", 0.1075, 0.905, 0.1775], ["Sc", 0.5711, 0.5721, 0.1819], ["O", 0.0042, 0.7464, 0.6224], ["O", 0.2179, 0.3681, 0.0892], ["Ti", 0.1297, 0.4808, 0.19], ["O", 0.5798, 0.3526, 0.5449], ["O", 0.6136, 0.7395, 0.0861], ["O", 0.8876, 0.5381, 0.6874], ["O", 0.9552, 0.9932, 0.5823], ["O", 0.4056, 0.7581, 0.42], ["O", 0.0202, 0.9399, 0.8243], ["O", 0.2602, 0.9616, 0.9533], ["O", 0.7976, 0.4399, 0.4554], ["Ti", 0.1559, 0.9093, 0.3395], ["Ti", 0.7248, 0.5818, 0.4239], ["Ti", 0.8728, 0.9256, 0.8859], ["Ti", 0.9616, 0.1495, 0.5265], ["O", 0.0904, 0.2377, 0.5627], ["O", 0.789, 0.8823, 0.2189], ["Sc", 0.0855, 0.8983, 0.6649], ["Ti", 0.8504, 0.1404, 0.0362], ["O", 0.1935, 0.8893, 0.5124], ["Sc", 0.1125, 0.0189, 0.0328], ["O", 0.7834, 0.788, 0.8786], ["Sc", 0.0022, 0.3966, 0.6571], ["O", 0.354, 0.2053, 0.6267], ["O", 0.7324, 0.6071, 0.2575], ["O", 0.9292, 0.9449, 0.0371], ["Sc", 0.8495, 0.5426, 0.1343], ["Ti", 0.0545, 0.1737, 0.2741], ["O", 0.5476, 0.8534, 0.7834], ["Ti", 0.704, 0.2925, 0.6447], ["O", 0.6103, 0.9514, 0.9878], ["O", 0.7174, 0.1162, 0.1455], ["O", 0.4412, 0.054, 0.8105], ["O", 0.9892, 0.6755, 0.8615], ["O", 0.0933, 0.3373, 0.2936], ["O", 0.1814, 0.6121, 0.0846], ["O", 0.5341, 0.0728, 0.4423], ["Ti", 0.3312, 0.1237, 0.2596], ["O", 0.8511, 0.6811, 0.453], ["O", 0.9362, 0.7026, 0.1085], ["O", 0.7747, 0.8032, 0.6493], ["Ti", 0.3394, 0.6343, 0.0113], ["Ti", 0.1159, 0.3197, 0.9599], ["Sc", 0.482, 0.0841, 0.6252], ["O", 0.7898, 0.0694, 0.888], ["O", 0.5483, 0.5343, 0.3734], ["O", 0.2691, 0.8454, 0.7292], ["Ti", 0.6105, 0.7675, 0.9077], ["O", 0.0651, 0.4261, 0.8419], ["O", 0.6127, 0.6263, 0.836], ["O", 0.87, 0.2569, 0.6264], ["O", 0.8322, 0.3816, 0.2222], ["Ti", 0.9443, 0.8382, 0.1849]]}, "structure_after_r2scan": {"lattice_angstrom": [[10.836, 0.159, -0.25], [0.159, 11.106, -0.073], [-0.25, -0.073, 11.358]], "sites_fractional": [["O", 0.429, 0.5152, 0.9958], ["O", 0.0559, 0.4647, 0.4874], ["O", 0.2041, 0.1267, 0.1997], ["Ti", 0.9128, 0.7061, 0.7097], ["Sc", 0.5922, 0.1087, 0.8822], ["O", 0.5107, 0.3903, 0.1804], ["O", 0.6345, 0.1505, 0.6966], ["Ti", 0.9242, 0.4036, 0.3565], ["Sc", 0.3969, 0.3078, 0.0583], ["O", 0.3315, 0.9546, 0.3292], ["Sc", 0.5008, 0.3671, 0.3625], ["O", 0.6493, 0.8162, 0.4544], ["O", 0.4385, 0.1599, 0.158], ["Sc", 0.2288, 0.3631, 0.4764], ["Sc", 0.6822, 0.3045, 0.1389], ["Sc", 0.5912, 0.4511, 0.8971], ["Ti", 0.3739, 0.9287, 0.8578], ["O", 0.963, 0.1111, 0.1683], ["Ti", 0.5276, 0.4863, 0.6162], ["O", 0.7851, 0.0344, 0.41], ["O", 0.6321, 0.5957, 0.5626], ["O", 0.3924, 0.4617, 0.518], ["Ti", 0.5021, 0.9014, 0.4031], ["Ti", 0.3539, 0.6345, 0.3265], ["O", 0.4333, 0.667, 0.6609], ["O", 0.6849, 0.4866, 0.05], ["O", 0.7991, 0.2716, 0.9964], ["Sc", 0.289, 0.5791, 0.7179], ["O", 0.0359, 0.1736, 0.9681], ["O", 0.2078, 0.614, 0.8724], ["O", 0.2092, 0.4165, 0.6734], ["O", 0.9231, 0.236, 0.3848], ["O", 0.9879, 0.8411, 0.351], ["O", 0.6692, 0.4024, 0.7395], ["O", 0.087, 0.0629, 0.3974], ["Ti", 0.058, 0.572, 0.9443], ["Ti", 0.6374, 0.8954, 0.1104], ["O", 0.9984, 0.5428, 0.2777], ["O", 0.3959, 0.7646, 0.9337], ["O", 0.2105, 0.6614, 0.5794], ["O", 0.5441, 0.2746, 0.9536], ["Sc", 0.0512, 0.6521, 0.4479], ["O", 0.3837, 0.6699, 0.1765], ["O", 0.6434, 0.2488, 0.3152], ["O", 0.1948, 0.7232, 0.3492], ["O", 0.4321, 0.4387, 0.7589], ["Ti", 0.322, 0.7889, 0.576], ["Ti", 0.3219, 0.3121, 0.7438], ["O", 0.2629, 0.2783, 0.8903], ["O", 0.348, 0.2587, 0.3702], ["Ti", 0.6707, 0.0874, 0.3075], ["O", 0.5686, 0.9451, 0.2522], ["O", 0.2632, 0.4946, 0.314], ["O", 0.0073, 0.4505, 0.0553], ["O", 0.4638, 0.912, 0.5735], ["Sc", 0.5946, 0.7677, 0.632], ["Sc", 0.8475, 0.8702, 0.4841], ["O", 0.1228, 0.8956, 0.1836], ["Sc", 0.5592, 0.5737, 0.1629], ["O", 0.003, 0.7721, 0.5883], ["O", 0.216, 0.354, 0.0944], ["Ti", 0.1352, 0.4713, 0.1969], ["O", 0.5946, 0.3452, 0.5317], ["O", 0.5854, 0.7447, 0.0851], ["O", 0.9188, 0.5546, 0.6618], ["O", 0.9552, 0.0081, 0.5905], ["O", 0.4132, 0.7538, 0.4349], ["O", 0.987, 0.8615, 0.7941], ["O", 0.2566, 0.9841, 0.9486], ["O", 0.7908, 0.4623, 0.4327], ["Ti", 0.1617, 0.8918, 0.3472], ["Ti", 0.7165, 0.6111, 0.4122], ["Ti", 0.8639, 0.8993, 0.8948], ["Ti", 0.9759, 0.1528, 0.5208], ["O", 0.1045, 0.2396, 0.5681], ["O", 0.7916, 0.8885, 0.1857], ["Sc", 0.0937, 0.9089, 0.6653], ["Ti", 0.8553, 0.1308, 0.0308], ["O", 0.1992, 0.8943, 0.5176], ["Sc", 0.1281, 0.0263, 0.0609], ["O", 0.7403, 0.8166, 0.949], ["Sc", 0.0116, 0.4008, 0.6542], ["O", 0.3532, 0.2257, 0.6147], ["O", 0.7223, 0.6136, 0.2492], ["O", 0.9578, 0.9396, 0.0233], ["Sc", 0.8476, 0.5448, 0.1352], ["Ti", 0.0575, 0.1719, 0.2823], ["O", 0.546, 0.8555, 0.785], ["Ti", 0.7074, 0.284, 0.6416], ["O", 0.5432, 0.9698, 0.9858], ["O", 0.7172, 0.1135, 0.1375], ["O", 0.4322, 0.0727, 0.79], ["O", 0.9391, 0.6584, 0.8745], ["O", 0.1006, 0.3345, 0.2973], ["O", 0.1748, 0.6001, 0.0859], ["O", 0.5238, 0.0724, 0.4254], ["Ti", 0.3578, 0.1183, 0.2805], ["O", 0.8562, 0.6872, 0.4425], ["O", 0.9433, 0.6982, 0.1072], ["O", 0.7754, 0.7972, 0.6715], ["Ti", 0.3226, 0.6408, 0.0116], ["Ti", 0.1073, 0.3169, 0.9632], ["Sc", 0.4786, 0.0909, 0.6116], ["O", 0.7831, 0.0499, 0.8929], ["O", 0.5179, 0.5566, 0.3422], ["O", 0.278, 0.8664, 0.7298], ["Ti", 0.5805, 0.756, 0.907], ["O", 0.0516, 0.4229, 0.8451], ["O", 0.6113, 0.6194, 0.8338], ["O", 0.8759, 0.2677, 0.6209], ["O", 0.836, 0.3816, 0.216], ["Ti", 0.9513, 0.8386, 0.1776]]}, "run_times": ["r²SCAN and HSE06 on the channel's crystal in our DFT code (8 atoms): 52 s on 16 vCPUs (AMD EPYC).", "melt, quench and vibrations of the glass with PET-MAD, 6 runs (112 atoms): 1,436 to 2,249 s each on 4 vCPUs (AMD EPYC, Intel Xeon).", "r²SCAN relaxation of the glass in our DFT code, 6 runs (112 atoms): 162 to 376 s each on 16 vCPUs (AMD EPYC, Intel Xeon).", "levels of the glass in our DFT code, once with HSE06 and twice with dielectric-dependent PBE0, 6 runs (112 atoms): 349 to 673 s each on 16 vCPUs (AMD EPYC, Intel Xeon).", "melt and quench of the insulator on the channel with PET-MAD, 10 runs (254 atoms): 807 to 1,622 s each on 16 vCPUs (AMD EPYC, Intel Xeon).", "r²SCAN relaxation of the stack in our DFT code, 10 runs (254 atoms): 302 to 685 s each on 16 vCPUs (AMD EPYC, Intel Xeon)."]}